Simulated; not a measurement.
{"formula": "K3ThU2O9", "space_group": "P3m1", "property": "effective masses", "method": {"name": "r²SCAN+U without spin–orbit coupling or phonons, as the bare bands' conductivity masses, averaged over each edge's carriers at 300 K", "program": "The DFT code and BoltzTraP2 26.3.1"}, "notes": ["A carrier's mass is the harmonic mean over directions.", "The distance to the next band is the least at one k-point, among the states within 0.1 eV of the edge.", "A density-of-states mass is that of one band with both spins which would hold as many carriers.", "The moments are held in their order, which a real crystal may have lost at 300 K. Another order, even of nearly the same energy, can halve or double a heavy mass.", "Values are capped at 50 mₑ. A heavier mass is only rough, and the interpolation's noise can make it far too light.", "These masses can depend strongly on the U, and with the same U two codes differed by a quarter in one of our tests. Real carriers in such a crystal may hop as small polarons, which are left out.", "In reality an actinide's 5f bands are much changed by spin–orbit coupling and by correlation, which are left out, so the figures for any edge that is made of them are only a rough guide.", "The remaining notes are on the crystal's structure and ground state.", "The ground state's moments on uranium are the spins alone, without the orbital moments that spin–orbit coupling brings. The real moments on uranium, and their order, may be quite different, or they may vanish.", "In our tests on UO₂, CeO₂ and CeF₃, the gap in r²SCAN+U was about 1 to 3 eV too narrow (against the measured gaps in Chen and Kaltsoyannis, J. Phys. Chem. C 126, 11426, 2022; Lukens et al., Chemical Science, 2023; and Itoh et al., Journal of Luminescence, 2009).", "With spin–orbit coupling a gap in r²SCAN+U is usually too narrow, so it needn't be nearer the real one than the gap without.", "r²SCAN+U can choose the wrong magnetic order, or give one to a crystal that really has none.", "With a U, an order of the f orbitals can distort a crystal far more than it really does."], "caution": "Some of these results are doubtful; see the notes after them.", "values": {"electron_mass_mₑ": "over 50", "electron_masses_by_direction_mₑ": {"in the ab plane": "over 50", "along c": "over 50"}, "electron_density_of_states_mass_mₑ": 27, "effective_density_of_conduction_states_at_300_K_per_cm3": 3.6e+21, "conduction_bottom_at": "A", "distance_to_the_next_conduction_band_of_its_spin_eV": 0.46, "distance_to_the_conduction_bottom_of_the_other_spin_eV": 0.03, "hole_mass_mₑ": "over 50", "hole_masses_by_direction_mₑ": {"in the ab plane": "over 50", "along c": "over 50"}, "hole_density_of_states_mass_mₑ": 25, "effective_density_of_valence_states_at_300_K_per_cm3": 3.1e+21, "valence_top_at": "K", "distance_to_the_next_valence_band_of_its_spin_eV": 1.02, "distance_to_the_valence_top_of_the_other_spin_eV": 0.96}, "structure": {"cell": {"a": 6.169, "c": 7.564}, "sites": [["K", "1a", 0, 0, 0], ["K", "1b", "1/3", "2/3", 0.3276], ["K", "1c", "2/3", "1/3", 0.6637], ["Th", "1a", 0, 0, 0.4963], ["U", "1b", "1/3", "2/3", 0.8355], ["U", "1c", "2/3", "1/3", 0.1613], ["O", "3d", 0.1756, 0.8244, 0.678], ["O", "3d", 0.4961, 0.5039, 0.9941], ["O", "3d", 0.8273, 0.1727, 0.3217]], "relaxed_in": "r²SCAN+U (U = 1 eV on uranium)", "starting_structure": "a calculated one from the Alexandria database"}, "ground_state": {"method": "r²SCAN+U", "program": "dft", "energy_above_hull_meV_per_atom": 52, "magnetic_order": "ferromagnetic", "kind_of_order_is_decided_in_this_method": false}, "notes_on_the_results": {"notes": ["Electrons, whose edge lies at A: 1700 mₑ in the ab plane and 380 along c, with a harmonic mean of 790. Their density-of-states mass, that of one band with both spins which would hold as many carriers as all their valleys do, is 27.3 mₑ. At the edge's own wavevector, the next band of its spin lies 0.51 eV higher. Among the states within 0.1 eV of the edge, that vertical distance falls to about 0.46 eV. The other spin's edge lies about 0.03 eV higher.", "Holes, whose edge lies at K: 2100 mₑ in the ab plane and 460 along c, with a harmonic mean of 960. Their density-of-states mass, that of one band with both spins which would hold as many carriers as all their valleys do, is 25.1 mₑ. At the edge's own wavevector, the next band of its spin lies 1.48 eV lower. Among the states within 0.1 eV of the edge, that vertical distance falls to about 1.02 eV. The other spin's edge lies about 0.96 eV lower.", "The gap of these bands, 1.37 eV, is well under HSE06's, 2.81, so their edges may be other states than the real ones, or have other shapes.", "The remaining notes are on the crystal's structure and ground state.", "The crystal's structure is within 0.1 Å of space group P-3m1.", "The crystal's relaxation began in space group P-3m1 with 15 atoms in the primitive cell, and didn't keep that symmetry.", "The magnetic order is undecided, since the lowest states are too close to rank with confidence."], "on_the_method": {"known_error": "We have no test on magnets or on bands as narrow as its electrons' and holes', whose masses depend strongly on the functional and the U, and whose real carriers often hop as small polarons."}}, "run_times": {"this_property": ["r²SCAN+U single point with band energies, 4 runs (15 atoms, 144 k-points, spin-polarised): from 53 s (bands at 38 k-points) to 2.9 min (bands at 320 k-points) on 16 vCPUs (Intel Xeon), summing to 7.3 min.", "BoltzTraP2, band interpolation and Boltzmann transport (15 atoms, 3 bands, 38 irreducible k-points): 3 s on 4 vCPUs (AMD EPYC).", "Together these used 1.9 vCPU-hours."]}}